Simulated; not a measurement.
{"formula": "Gd2CuO4", "space_group": "Cmce", "property": "dielectric response", "method": {"name": "r²SCAN finite displacements for the vibrations and the Born charges, by forces and Berry phases, and HSE06 perturbation theory for the electronic permittivity, at 0 K, in its magnetic order and averaged over that order's domains", "program": "dft", "known_error": "In our tests of this method on magnetic insulators in which HSE06 gave a value, most of them with a U, the electronic permittivity was typically 5% from the measured one (12 crystals, whose mean errors reached 10%), and the static one typically 7% (15, many measured at room temperature, whose mean errors reached 21%)."}, "notes": ["Perturbation theory here doesn't take r²SCAN with spin, so the electronic permittivity is HSE06's, on the same structure.", "The indices and the reflectance, at normal incidence, hold well below the gap and above the vibrations, and the polarisability is by Clausius and Mossotti's relation. A single permittivity is a mean over directions, and the single index and the reflectance follow from the mean electronic permittivity. The principal indices are listed lowest first, and the birefringence is their spread.", "Tensors have x along a and y in the plane of a and b, and a Born tensor is that of the atom at its site's listed position, with a row for each direction of the field. An element's sites are numbered in the structure's order.", "The listed frequencies are harmonic, at Γ and transverse, with each degenerate set given once. Stability away from Γ wasn't calculated.", "The remaining notes are on the crystal's structure and ground state.", "r²SCAN can choose the wrong magnetic order, or give one to a crystal that really has none."], "caution": "Some of these results are doubtful; see the notes after them.", "values": {"static_permittivity": 16.1, "electronic_permittivity": 4.66, "ionic_permittivity": 11.4, "refractive_index": 2.16, "principal_refractive_indices": [1.986, 2.24, 2.243], "birefringence": 0.257, "reflectance_below_the_gap": 0.135, "electronic_polarisability_Å3_per_formula_unit": 11.8, "static_permittivity_tensor": [[12.6, 0, 0], [0, 17.5, 0], [0, 0, 18.3]], "electronic_permittivity_tensor": [[3.94, 0, 0], [0, 5.02, 0], [0, 0, 5.03]], "born_charges_e": [{"site": "Gd", "mean": 3.94, "tensor": [[3.86, 0, 0], [0, 3.98, -0.16], [0, -0.09, 3.99]]}, {"site": "Cu", "mean": 1.91, "tensor": [[0.54, 0, 0], [0, 2.59, -0.25], [0, 0.25, 2.6]]}, {"site": "O1", "mean": -2.6, "tensor": [[-2.25, 0, 0.07], [0, -2.76, 0], [0.12, 0, -2.77]]}, {"site": "O2", "mean": -2.31, "tensor": [[-1.88, 0, 0], [0, -2.52, 0.43], [0, 0.43, -2.52]]}], "infrared_active_frequencies_cm-1": [97, 113, 132, 139, 190, 276, 279, 287, 309, 314, 323, 341, 358, 361, 518, 528, 528], "permittivity_that_each_adds": [1.15, 1.17, 0.28, 0.39, 0.0, 1.98, 0.18, 0.07, 1.83, 2.2, 0.39, 0.11, 0.36, 0.54, 0.12, 0.33, 0.33], "other_optical_frequencies_cm-1": [93, 119, 121, 124, 148, 149, 175, 186, 233, 247, 292, 296, 321, 342, 366, 372, 415, 518, 518, 539, 595, 605], "highest_polar_longitudinal_frequency_cm-1": 637}, "measured": ["Measured on Gd2CuO4 (I4/mmm): electronic permittivity 5.9 (single crystal, in the basal plane, 300 K, infrared reflectance).", "Measured on Gd2CuO4 (I4/mmm): highest zone-centre phonon 545 cm⁻¹ (single crystal, 300 K, infrared reflectance).", "Measured on Gd2CuO4 (I4/mmm): static permittivity 13.5 (single crystal, in the basal plane, 300 K, infrared reflectance)."], "structure": {"cell": {"a": 11.949, "b": 5.494, "c": 5.493}, "sites": [["Gd", "8d", 0.3487, 0, 0], ["Cu", "4a", 0, 0, 0], ["O", "8e", 0.25, 0.2428, 0.25], ["O", "8f", 0, 0.2193, 0.7198]], "relaxed_in": "r²SCAN", "starting_structure": "a calculated one from the Open Quantum Materials Database"}, "ground_state": {"method": "r²SCAN", "program": "dft", "energy_above_hull_meV_per_atom": 0, "magnetic_order": "antiferromagnetic"}, "notes_on_the_results": {"notes": ["Of the 11.4 that the ions add to the mean permittivity, 2.20 comes from the vibration at 314 cm⁻¹ (kinetic energy 80% O and 17% Cu), 1.98 from that at 276 cm⁻¹ (88% O) and 1.83 from that at 309 cm⁻¹ (77% O and 20% Cu). The lowest vibration that adds 0.1 or more is at 97 cm⁻¹ (55% Gd, 26% Cu and 19% O), and adds 1.15. The polar vibrations' mean frequency, weighted by what each adds and taken over inverse squares, is 184 cm⁻¹.", "The lowest optical vibration's kinetic energy is 88% Gd and 12% O, and the highest one's 99% O.", "Where the gap without exact exchange is narrow or closed, as it is here, HSE06's electronic permittivity can be far off.", "Whether it has a gap depends on its magnetic state, since it is a metal in at least one other that was tried.", "The structure's symmetry forbids piezoelectricity.", "For comparison, the crystal was relaxed again and calculated wholly in PBEsol, with a U of 7 eV on Cu. Its volume there is 1.0% smaller. That gives a mean electronic permittivity of 7.01 and a static one of 18.1, with the lowest vibration at 91 cm⁻¹. That relaxation, and any run in PBEsol with phonons or Berry phases, count in this record's times, but not in its values.", "The remaining notes are on the crystal's structure and ground state.", "Without a U, the gap in r²SCAN of a compound with moments on an open d shell can be several times too narrow."]}, "run_times": {"this_property": ["r²SCAN finite-difference Γ-point phonons with their ground state (14 atoms, 128 k-points, spin-polarised): 37 min on 16 vCPUs (AMD EPYC).", "r²SCAN single point with Berry-phase polarisation, 22 runs (14 atoms, 7×7×7 k-mesh, spin-polarised): 3.2 to 5.0 min each on 16 vCPUs (AMD EPYC), summing to 94 min.", "HSE06 single point (14 atoms, 48 k-points, spin-polarised): 66 s on 16 vCPUs (AMD EPYC).", "HSE06 DFPT permittivity and Born charges with their ground state (14 atoms, 48 k-points, spin-polarised): 21 min on 32 vCPUs (AMD EPYC).", "PBEsol+U single point, 4 runs (14 atoms, spin-polarised): from 14 s (36 k-points, light settings) to 50 s (75 k-points) on 4 vCPUs (AMD EPYC), summing to 1.9 min.", "PBEsol+U single point, 2 runs (14 atoms, spin-polarised): 23 s (200 k-points) and 29 s (256 k-points) on 16 vCPUs (AMD EPYC).", "PBEsol+U search for the lowest filling of the orbitals, 2 runs (14 atoms, 3×3×3 k-mesh, spin-polarised, light settings): 19 to 20 s each on 4 vCPUs (AMD EPYC).", "PBEsol+U relaxation (14 atoms, 120 k-points, spin-polarised, 6 steps): 26 s on 16 vCPUs (AMD EPYC).", "PBEsol+U single point with band energies, 3 runs (14 atoms, 200 k-points, spin-polarised): from 20 s (bands at 10 k-points) to 42 s (bands at 200 k-points) on 16 vCPUs (AMD EPYC), summing to 84 s.", "PBEsol+U DFPT Γ-point phonons, permittivity and Born charges with their ground state (14 atoms, 128 k-points, 512-point k-mesh for the field's response in a reduced basis, spin-polarised): 51 min on 16 vCPUs (AMD EPYC).", "Together these used 61 vCPU-hours."]}}